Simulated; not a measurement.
{"formula": "AsS2", "space_group": "P2_1", "property": "Seebeck coefficient against doping and temperature", "of": {"carriers": "holes"}, "method": {"name": "Boltzmann equation at a constant relaxation time, on r²SCAN's bands with spin–orbit coupling and without rVV10", "program": "Our DFT code and BoltzTraP2 26.3.1", "known_error": "In our only tests with gaps over 1 eV in r²SCAN, on three oxides and TiCoSb, whose gaps reach 2.2 eV, it fell short of all 14 measured coefficients, typically by a third. Our checks add no k-points between the lines that a note describes, so a value can occasionally be off by several times what they show, above all where many bands cross near an edge, as in a supercell."}, "notes": ["Each mass is that of one parabolic band with as many holes and the same conductivity or Seebeck coefficient.", "The values without an axis are for grains of all orientations side by side. In so low a symmetry the axes are the conductivity's principal ones, which are found anew at each doping and temperature.", "While one sign of carrier conducts, the coefficient depends on how the relaxation time changes with energy, and not on its length. The second set of values has scattering in proportion to the density of states, which in doped crystals missed measurements by more, nearly always falling short, and sometimes had the wrong sign.", "The highest power factor is sought among the dopings of 10¹⁷ to 10²¹ per cm³ that give the coefficient the carriers' own sign, and leave the Fermi level within 0.5 eV of the gap.", "Doping only moves the Fermi level in the static crystal's bands, which is crude at 10²¹ per cm³. Phonon drag and polarons are left out, and whether the crystal can be so doped or so heated isn't calculated.", "The remaining notes are on the crystal's structure and ground state.", "The gap in r²SCAN+rVV10 is typically 20 to 30% too narrow, by our tests."], "caution": "The crystal's structure or ground state is in some doubt; see the notes after the results.", "structure": {"cell": {"a": 7.154, "b": 10.007, "c": 7.922, "beta": 106.16}, "sites": [["As", "2a", 0.0355, 0, 0.3759], ["As", "2a", 0.1107, 0.5092, 0.1562], ["As", "2a", 0.2676, 0.2839, 0.9375], ["As", "2a", 0.4055, 0.2906, 0.4684], ["S", "2a", 0.0509, 0.2848, 0.6594], ["S", "2a", 0.0532, 0.2877, 0.1117], ["S", "2a", 0.237, 0.9742, 0.6592], ["S", "2a", 0.2693, 0.0007, 0.2194], ["S", "2a", 0.3186, 0.5054, 0.9783], ["S", "2a", 0.3191, 0.5065, 0.4359], ["S", "2a", 0.3616, 0.7885, 0.6858], ["S", "2a", 0.3957, 0.8154, 0.2457]], "relaxed_in": "r²SCAN+rVV10", "starting_structure": "a calculated one from the Materials Project"}, "values": {"net_doping_per_cm3": [1e+18, 1e+19, 1e+20, 1e+21], "seebeck_coefficient_microvolt_per_K": {"300 K": [518, 322, 145, 50], "600 K": [625, 427, 238, 90], "900 K": [686, 490, 295, 121]}, "seebeck_coefficient_with_scattering_by_density_of_states_microvolt_per_K": {"300 K": [465, 268, 90, -4], "600 K": [550, 352, 161, 12], "900 K": [607, 412, 216, 43]}, "seebeck_coefficient_by_axis_microvolt_per_K": {"best conducting": {"300 K": [515, 319, 144, 47], "600 K": [621, 424, 234, 79], "900 K": [676, 480, 285, 105]}, "second": {"300 K": [525, 329, 152, 54], "600 K": [636, 438, 249, 104], "900 K": [702, 505, 311, 138]}, "third": {"300 K": [522, 324, 138, 64], "600 K": [619, 421, 232, 117], "900 K": [701, 505, 313, 163]}}, "conductivity_over_relaxation_time_1e18_per_ohm_m_s": {"300 K": [0.029, 0.29, 2.7, 17], "600 K": [0.022, 0.22, 2.1, 14], "900 K": [0.016, 0.16, 1.6, 11]}, "conductivity_over_relaxation_time_by_axis_1e18_per_ohm_m_s": {"best conducting": {"300 K": [0.057, 0.56, 5.1, 33], "600 K": [0.043, 0.43, 4.0, 27], "900 K": [0.031, 0.3, 2.9, 20]}, "second": {"300 K": [0.021, 0.21, 2.0, 14], "600 K": [0.017, 0.17, 1.6, 12], "900 K": [0.013, 0.13, 1.3, 10]}, "third": {"300 K": [0.0089, 0.089, 0.83, 3.8], "600 K": [0.0067, 0.067, 0.62, 3.9], "900 K": [0.0049, 0.049, 0.47, 3.6]}}, "undoped_seebeck_coefficient_microvolt_per_K": {"900 K": -327}, "undoped_seebeck_coefficient_with_scattering_by_density_of_states_microvolt_per_K": {"900 K": -481}, "undoped_seebeck_coefficient_by_axis_microvolt_per_K": {"best conducting": {"900 K": -439}, "second": {"900 K": 67}, "third": {"900 K": -151}}, "undoped_conductivity_over_relaxation_time_1e18_per_ohm_m_s": {"900 K": 0.00095}, "undoped_conductivity_over_relaxation_time_by_axis_1e18_per_ohm_m_s": {"best conducting": {"900 K": 0.0021}, "second": {"900 K": 0.00049}, "third": {"900 K": 0.00025}}, "undoped_carriers_of_each_sign_per_cm3": {"900 K": 1.9e+16}, "fermi_level_below_the_valence_band_top_eV": {"300 K": [-0.09, -0.03, 0.05, 0.2], "600 K": [-0.25, -0.13, 0.0, 0.18], "900 K": [-0.44, -0.26, -0.08, 0.14]}, "conductivity_mass_in_electron_masses": {"300 K": [0.98, 0.98, 1.1, 1.7], "600 K": [1.3, 1.3, 1.3, 2.0], "900 K": [1.7, 1.7, 1.8, 2.5]}, "seebeck_mass_in_electron_masses": {"300 K": [1.2, 1.2, 1.3, 1.7], "600 K": [1.4, 1.4, 1.4, 1.6], "900 K": [1.5, 1.5, 1.5, 1.5]}, "highest_power_factor_over_relaxation_time_1e10_W_per_m_K2_s": {"300 K": 5.7, "600 K": 15, "900 K": 19}, "doping_at_that_power_factor_per_cm3": {"300 K": 1e+20, "600 K": 3e+20, "900 K": 5e+20}, "seebeck_coefficient_at_that_power_factor_microvolt_per_K": {"300 K": 127, "600 K": 152, "900 K": 175}, "gap_of_these_bands_eV": 1.45}, "ground_state": {"method": "r²SCAN+rVV10", "program": "our DFT code", "energy_above_hull_meV_per_atom": 18, "magnetic_order": "none"}, "notes_on_the_results": {"notes": ["The bands have a gap of 1.45 eV, against a gap of 1.45 eV without spin–orbit coupling.", "Within 0.3 eV of their top, the valence bands have maxima at Γ (one valley), at a point near k = (0.38, 0, −0.52) (2 valleys, with one spin, 0.22 eV lower) and at the zone-boundary point k = (0.5, 0, −0.5) (one valley, with one spin, 0.23 eV lower). Here k is in the reciprocal axes of the conventional cell. Valleys with a barrier of under 15 meV between them count as one. Where the coupling parts the spins, a valley that is named for a point may lie beside it. Where two bands cross, the interpolation can make the crossing look like a valley.", "The sums count the calculated bands' states within 1.2 eV of the band edges, with BoltzTraP2's limit on the Fermi function's argument (fd._FD_XMAX) set to 60. For the second set, our script finds the mean squared velocity at each energy in bins of 0.005 meV, on up to eight randomly shifted k-meshes.", "BoltzTraP2 interpolated the bands from 1,056 k-points that symmetry leaves distinct, and misses further points near the edges by about 1 meV. The crystal's lattice planes lie up to 10.0 Å apart, so each k-point near a band edge was put on a line of 12 across the zone, at right angles to those planes. As a check, the sums were repeated with lines of half as many, and with a Fourier series that is smoother from one line to the next, each time with other random shifts. That changes the given tables of Seebeck coefficients and conductivities by 2% or less, with a coefficient's size taken as at least 86 μV/K and at most 500.", "The undoped values hang on the gap, and the coefficient above all on the assumption that electrons and holes have the same relaxation time. At 900 K they hold only for a perfect crystal, since a real one's defects can outnumber so few carriers. At 300 and 600 K so few carriers cross the gap that they aren't given.", "The remaining notes are on the crystal's structure and ground state.", "Only estimates put some other structures of this formula higher, so one may still be lower. They rest partly on a stored DFT result in ABINIT's r²SCAN, shifted by a fit to the scale of our DFT code's r²SCAN+rVV10, and partly on a structure that a learned potential relaxed, and DFT didn't."]}, "run_times": {"this_property": ["Our DFT code, r²SCAN single point (24 atoms, 20 k-points): 17 s on 4 vCPUs (AMD EPYC).", "Our DFT code, r²SCAN single point (24 atoms, 72 k-points): 19 s on 16 vCPUs (AMD EPYC).", "Our DFT code, r²SCAN single point with band energies (24 atoms, 20 k-points, bands at 69 k-points): 29 s on 16 vCPUs (AMD EPYC).", "Our DFT code, r²SCAN single point with band energies (24 atoms, 20 k-points, bands at 5 k-points): 25 s on 4 vCPUs (AMD EPYC).", "Our DFT code, r²SCAN+SOC single point with band energies, 8 runs (24 atoms, 20 k-points): from 51 s (bands at 26 k-points) to 15 min (bands at 183 k-points) on 16 vCPUs, summing to 49 min.", "BoltzTraP2, band interpolation and Boltzmann transport, 3 runs (24 atoms, 34 bands): from 23 s to 32 s (both of those: 1,056 irreducible k-points) on 4 vCPUs (AMD EPYC), summing to 81 s.", "BoltzTraP2, band interpolation and search for valleys (24 atoms, 34 bands, 333 irreducible k-points): 2 s on 4 vCPUs (Intel Xeon).", "Together these used 14 vCPU-hours."]}}